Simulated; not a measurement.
{"formula": "GaCrO3", "space_group": "C2/c", "property": "magnetic ordering temperature, exchange couplings and magnons", "method": {"name": "r²SCAN+U (U = 1 eV on Cr) fit to collinear orders' energies, with a classical Monte Carlo", "program": "The DFT code and UppASD 6.0.2", "known_error": "On oxides and fluorides with a U it was mostly too low, and came within a quarter of the measured ordering temperature for 7 of 9 in our first test but only 1 of 11 in a second, where it gave 0.1 to 2 times the measured one, and it was far too high for a ferromagnetic iodide."}, "notes": ["The couplings are from the energies of collinear orders, with the relaxed crystal held. 24 runs were made, in cells of up to 40 atoms. The k-meshes have 24 to 48 points.", "The magnons are from linear spin-wave theory without anisotropy.", "The Curie–Weiss temperature is much rougher than an ordering temperature, and can have the wrong sign where couplings compete.", "A coupling's neighbours are the number of such pairs that an atom of its first site has, on average.", "With the same couplings, quantum spins S would have mean-field and Curie–Weiss temperatures (S + 1)/S times as large as these classical ones.", "With a U the couplings and magnons may still be too strong. Classical spins order too low, which can hide that in the temperature.", "An element's sites are numbered as they come in the structure.", "The remaining notes are on the crystal's structure and ground state.", "In our tests on oxides, the gap in r²SCAN with a U missed measured ones by 0.5 eV on average, and was about as often too wide as too narrow.", "r²SCAN+U can choose the wrong magnetic order, or give one to a crystal that really has none."], "structure": {"cell": {"a": 9.476, "b": 8.717, "c": 5.172, "beta": 99.17}, "sites": [["Ga", "8f", 0.1884, 0.0956, 0.3023], ["Cr", "4e", 0, 0.4114, 0.25], ["Cr", "4e", 0, 0.765, 0.25], ["O", "8f", 0.1108, 0.4103, 0.6178], ["O", "8f", 0.1105, 0.2561, 0.1052], ["O", "8f", 0.1315, 0.0841, 0.6268]], "relaxed_in": "r²SCAN+U (U = 1 eV on Cr)", "starting_structure": "a calculated one from the Alexandria database"}, "values": {"neel_temperature_K": 26, "mean_field_temperature_K": 63, "curie_weiss_temperature_K": -6.9, "model_keeps_the_order": true, "magnon_bandwidth_meV": 14, "fastest_magnon_speed_km_per_s": 2.0, "slowest_magnon_speed_km_per_s": 0.51, "mean_spins_with_what_they_induce_μB": {"Cr1": 3.0, "Cr2": 3.0}, "chief_couplings": [{"pair": "Cr1–Cr2", "distance_Å": 3.01, "neighbours": 2, "spins": "parallel", "J_meV": 3.02}, {"pair": "Cr1–Cr2", "distance_Å": 3.08, "neighbours": 1, "spins": "opposed", "J_meV": 0.6}, {"pair": "Cr1–Cr2", "distance_Å": 5.63, "neighbours": 1, "spins": "opposed", "J_meV": -0.67}, {"pair": "Cr1–Cr2", "distance_Å": 5.76, "neighbours": 2, "spins": "parallel", "J_meV": -0.26}, {"pair": "Cr1–Cr2", "distance_Å": 6.02, "neighbours": 2, "spins": "opposed", "J_meV": -0.14}, {"pair": "Cr1–Cr2", "distance_Å": 6.4, "neighbours": 2, "spins": "parallel", "J_meV": 0.15}, {"pair": "Cr1–Cr1", "distance_Å": 3.01, "neighbours": 2, "spins": "opposed", "J_meV": -6.73}, {"pair": "Cr1–Cr1", "distance_Å": 5.76, "neighbours": 2, "spins": "opposed", "J_meV": -0.43}, {"pair": "Cr1–Cr1", "distance_Å": 6.4, "neighbours": 2, "spins": "opposed", "J_meV": 0.17}, {"pair": "Cr2–Cr2", "distance_Å": 5.75, "neighbours": 2, "spins": "opposed", "J_meV": -0.26}]}, "ground_state": {"method": "r²SCAN+U", "program": "dft", "energy_above_hull_meV_per_atom": 1, "magnetic_order": "antiferromagnetic"}, "notes_on_the_results": {"notes": ["They are fitted to E = −Σ J e·e over pairs of unit vectors, so a positive J favours parallel spins. There are 16 couplings, out to 6.4 Å, which take in those of longer bonds. Of the couplings, 6 are too small to tell from none, and taken as none. The fit misses the energies by 0.10 meV per spin, where those energies span 14 meV per spin.", "All of one atom's couplings add up to: Cr1 +20.1, Cr2 +6.68 meV. In such a sum each counts as positive where it favours this order. In the model, parallel spins lie 7.6 meV per spin above this order, with the structure held.", "In the model this order is stable against every small turn, so no spiral, canting or other order lies lower."]}, "run_times": {"this_property": ["r²SCAN+U single point, 5 runs (20 atoms, 48 k-points, spin-polarised): 18 to 34 s each on 4 vCPUs (AMD EPYC), summing to 2.1 min.", "r²SCAN+U single point, 19 runs (40 atoms, spin-polarised): from 11 s to 25 s (both of those: 24 k-points) on 16 vCPUs (AMD EPYC), summing to 4.9 min.", "UppASD, classical Heisenberg Monte Carlo temperature scan with the model's ground state and spin waves (4 spins and 28 couplings per cell, supercells of some thousands of spins): 40 s on 16 vCPUs (AMD EPYC).", "Together these used 97 vCPU-minutes."]}}